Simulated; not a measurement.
{"formula": "CaZnOS", "space_group": "P6_3mc", "property": "point defect", "of": {"defect": "interstitial H"}, "method": {"name": "r²SCAN supercell at one k-point, searched from several starting structures in PBEsol, corrected for its size, and set against HSE06's band edges", "program": "VASP 6.6.1, with our DFT code for the band edges and the permittivity, and pydefect 0.10.1 for the correction", "known_error": "Hydrogen's levels were 0.07 eV from measured ones on average in eight semiconductors, though in wide gaps it came out deep where a shallow state is also seen; formation energies were 0.5 eV off for Schottky and Frenkel pairs, nearly all in halides, and a like calculation of neutral oxygen vacancies was 0.8 eV off."}, "notes": ["Charges from +1 to −1 were calculated, in a supercell of 56 atoms whose images lie 9.9 Å apart. There, at one mean-value k-point, away from Γ, VASP relaxed eleven defect structures with PBEsol, and then, with r²SCAN, the best at each charge that the defect held. A relaxation stops, often at its first step in the second functional, once it is predicted to gain under 4 meV more in the first or 8 meV in the second, and that gain is counted. One that runs out of steps may have up to 50 meV left. The size correction (after Kumagai and Oba) uses a static permittivity of 10.3.", "Only its likeliest places were calculated, so a lower one may have been missed. Only the nearest neighbours are listed, so longer bonds may be left out. HSE06 often makes so wide a gap too narrow, by a few tenths of an eV or, in the widest, by over 2 eV, so levels may lie further from one edge or both than is given, and one just inside the true gap may be missed. The edges' error also passes into the formation energies of charged states, and of those with a shallow or localised carrier.", "The remaining notes are on the crystal's structure and ground state.", "The gap in r²SCAN is typically 20 to 30% too narrow, by our tests."], "values": {"host_band_gap_eV": 4.04, "stable_charges": [1, -1], "transition_levels": [{"charges": "+1/-1", "above_valence_band_eV": 2.73, "below_conduction_band_eV": 1.31}], "formation_energy_with_fermi_level_at_valence_band_top_eV": {"+1": -0.69, "-1": 4.78}, "formation_energy_with_fermi_level_in_mid_gap_eV": 1.33, "growth_for_these_energies": {"favours_the_defect": "most", "chemical_potentials_from_elements_at_0_K_eV": {"H": -0.71}, "in_equilibrium_with": ["H₂ gas at 1000 K and 1 bar"]}}, "structure": {"cell": {"a": 3.75, "c": 11.333}, "sites": [["Ca", "2b", "1/3", "2/3", 0], ["Zn", "2a", 0, 0, 0.229], ["O", "2a", 0, 0, 0.0616], ["S", "2b", "1/3", "2/3", 0.3107]], "relaxed_in": "r²SCAN", "starting_structure": "a calculated one from the Materials Project"}, "ground_state": {"method": "r²SCAN", "program": "our DFT code", "energy_above_hull_meV_per_atom": 5, "magnetic_order": "none"}, "notes_on_the_results": {"notes": ["Aligned by the mean electrostatic potential, HSE06's valence-band top lies 0.49 eV below r²SCAN's, and its conduction-band bottom 0.15 eV above r²SCAN's, whose gap is 3.40 eV with the supercell's settings. Unless it is said below, a deep level stays put while those edges move, so its depth changes by that edge's shift.", "The level (+1/−1) takes more than one electron at once (negative U), and there the charge 0 lies 0.41 eV higher with its electron self-trapped (and its self-interaction taken out).", "At a charge of +1, it has 1 O at 0.98 Å. At a charge of −1, it has 3 Zn at 1.84 to 2.43 Å and 3 Ca at 2.50 to 2.58 Å.", "The following capture's numbers are only for information, and aren't settled, since one of its two states is never stable. At a charge of 0 the defect can capture a hole from the valence-band top, which frees 3.14 eV. The atoms then move, by 4.6 amu^½ Å in mass-weighted distance, and give 1.52 eV to phonons, so the emission peaks at 1.62 eV. Of that relaxation, 0.21 eV is the correction for the cell's size, mostly for the ions' polarisation beyond it. The motion and its forces are only those within the cell. By the forces that set off that motion, the phonons' mean energy is 93 meV, and so the Huang–Rhys factor is 16. That makes the band 0.89 eV wide at half its height in the cold, and 0.91 eV at 300 K. The two states' parabolas cross 0.43 eV up, which is the classical barrier to capture without light. Any error in HSE06's gap passes into these energies. This capture is at the level (+1/0), 3.14 eV above the valence-band top and 0.90 eV below the conduction-band bottom. That isn't among the levels above, since the state at a charge of 0 misses being stable by 0.41 eV where it comes nearest. In that state the electron traps itself. 36% of its orbital is on one Zn, with 22% on one O and 25% in all on three S nearby. The Zn's bond to O, of 2.06 Å, lengthens by 0.82 Å, and its 3 bonds to S, of 2.27 to 2.30 Å, lengthen by between 0.04 and 0.08 Å. The Zn moves 0.22 Å relative to those neighbours. Farther out, one H at 2.24 Å moves most, by 1.23 Å.", "With the Fermi level at the valence-band top, the formation energy is 2.45 eV at a charge of 0. By these runs that charge is never stable.", "H₂ is taken as no richer than at 1000 K and 1 bar, and all else is at 0 K. Steam and hydrogen's other gaseous compounds are counted only as solids at 0 K, so in a crystal that hydrogen reduces easily the true formation energy is higher. With the Fermi level less than 0.69 eV above the valence-band top its energy is below zero, so it would form until it had pushed the Fermi level back."]}, "run_times": {"this_property": ["Our DFT code, r²SCAN single point (8 atoms, 72 k-points): 8 s on 4 vCPUs (Intel Xeon Platinum 8223CL).", "Our DFT code, HSE06 single point (8 atoms, 50 k-points): 16 s on 16 vCPUs (Intel Xeon).", "Our DFT code, r²SCAN single point with band energies (8 atoms, 192 k-points, bands at 4 k-points): 11 s on 4 vCPUs (Intel Xeon).", "Our DFT code, r²SCAN DFPT Γ-point phonons, permittivity and Born charges with their ground state (8 atoms, 72 k-points, further k-points of its own for the field's response): 42 s on 4 vCPUs (AMD EPYC).", "pydefect, finite-size charge corrections, 16 runs: 2 to 4 s each on 4 vCPUs (AMD EPYC), summing to 47 s.", "Its runs, timed or not, include those on the perfect crystal, and any on an element, but not those behind its hull of competing phases."]}}